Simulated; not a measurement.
{"material": "amorphous SiO₂/largely crystalline HfO₂ with an oxide layer of 50% Dy and 50% Li", "family": "dipole layers between amorphous silica and largely crystalline hafnia", "design": {"dopant": "Li", "codopant": "Dy", "share": 50}, "added_cations_1e14_per_cm2": {"Dy": 3.63, "Li": 3.63}, "method": "Learned potentials made this structure. NEP89 quenched the two films, and PET-MAD relaxed them, and then, with every mass set to 25 u, melted the middle of the stack at 5000 K, held it at 3200 K for 4.5 ps, cooled it to 1400 K in 9 ps and then to 100 K, and relaxed it. r²SCAN in our DFT code at 500 eV (PAW, Γ point, dipole correction) then relaxed it for up to 12 steps, towards 0.12 eV/Å. Atoms tagged 0 stayed where the potentials put them, and those tagged 2 moved as one body. The undoped stacks' and crystalline oxides' values were calculated beforehand in our DFT code, with the same PAW files. A threshold shift is the vacuum step of a blank, which is the same stack with a layer of HfO₂, less this stack's. The learned potential is poor for open 4f shells, so it melted Y in place of Dy, and only the DFT relaxation tells the two apart. There Dy is trivalent, with its 4f electrons held in the core, so their levels are left out of the gap.", "check_against_measurements": "This method missed its check: for six elements, differences between mean shifts were 0.32 V off, where 0.25 was allowed and predicting no change gives 0.44. That supports a large change's direction, and not its size. The other quantities are unchecked. Measured with Dy alone, in other stacks: about −0.25 V from a 1 nm cap, of which an unknown share reached the interface (Van Elshocht et al., Journal of Vacuum Science and Technology B 27, 209, 2009). No measured shift was compared for Li.", "limits": "There is no silicon channel, gate metal or fixed charge, and the layer was put at the interface by hand. The potentials have no explicit long-range electrostatics. PET-MAD's energies favour large dipoles more than r²SCAN's do, so it probably exaggerates differences between layers. The slab's free faces can set its gap. The melt's height is fixed by an assumed volume for each oxide, which the added thickness mostly repeats.", "note": "This is one small glass. Its step scatters from glass to glass by 0.6 to 1.2 V, depending on the layer, so only the mean of many is a prediction. A state's shares are as our DFT code divides it among the atoms, and another division would give other shares.", "caution": "Some of these results are doubtful; see the notes after them.", "zero_of_the_shifts": "The blank only adds HfO₂ to HfO₂, which should shift nothing, yet its vacuum step lies 0.26 ± 0.05 V from that of the stack with no layer, for an unknown cause. So the zero of these shifts is unsure by about that much, and those from the blank were mostly more negative than the measured ones.", "threshold_shift_of_all_cells_V": {"mean": -0.614, "standard_error": 0.071, "cells": 128, "mean_from_the_stack_with_no_layer": -0.349}, "r2SCAN": {"vacuum_step_hafnia_less_silica_eV": 0.273, "slab_gap_eV": 3.361, "highest_filled_state_shares": {"O": 0.95, "Si": 0.0, "Hf": 0.05, "Dy": 0.0, "Li": 0.0}, "lowest_empty_state_shares": {"O": 0.6, "Si": 0.21, "Hf": 0.03, "Dy": 0.13, "Li": 0.03}, "threshold_shift_V": -1.239, "largest_force_left_eV_per_angstrom": 0.054, "dopants": {"Dy": {"effective_coordination_number": 4.82, "oxygen_bond_angstrom": 2.245, "share_of_its_oxygens_on_Si": 0.78, "share_of_its_oxygens_on_Hf": 0.39}, "Li": {"effective_coordination_number": 3.75, "oxygen_bond_angstrom": 1.987, "share_of_its_oxygens_on_Si": 0.64, "share_of_its_oxygens_on_Hf": 0.79}}, "Si_O_Si_bridges": 38, "oxygens_on_one_Si": 20, "O_O_bonds": 0}, "HSE06_on_that_structure": {"vacuum_step_hafnia_less_silica_eV": 0.259, "slab_gap_eV": 4.309}, "structure_from_the_learned_potentials": {"cell_angstrom": [10.5, 10.5, 28.0], "elements": "O Si Si Si O O O Si O O O O O O O Si O O Si Si O O Si O O Si O O Si O Si O Si O Si O O O Si O O O O O Si Si O O O Si O O O O Si O O Si O O O O O Si O Si O Si Si Si O O O O Hf O O O Hf Hf O Hf O Hf Hf O O Hf O O O O Hf O O O O Hf Hf O O O Hf O O Hf O O O O Hf O Hf Hf O O Hf Hf Hf O O O O O O O O O Hf O O Hf Hf Hf Hf O O O O Hf O O O O O O Dy O O O Dy Dy Li Li O O Li Li Dy O", "tags": "0001010110010101001110110111000101111000000100001001010101111010110001011212121111122222121211121222222211212221121212112122121111212212112221111111111111111111", "positions_angstrom": [[7.743, 0.365, 5.381], [9.655, 6.299, 8.0], [7.18, 1.645, 6.256], [10.188, 7.945, 11.89], [1.966, 5.513, 5.583], [2.65, 4.06, 9.485], [10.245, 7.582, 7.215], [2.166, 8.784, 10.061], [9.748, 0.037, 9.792], [6.762, 8.245, 5.187], [7.498, 1.3, 7.834], [7.305, 2.328, 16.699], [8.402, 5.485, 7.35], [3.927, 9.153, 13.637], [0.429, 5.288, 7.922], [3.206, 2.192, 14.494], [3.124, 0.401, 6.608], [3.268, 7.054, 7.346], [0.566, 7.004, 14.729], [3.136, 3.972, 11.033], [8.873, 8.978, 11.754], [9.973, 4.476, 5.63], [4.182, 6.777, 10.754], [2.817, 7.292, 10.092], [5.882, 6.712, 7.174], [7.941, 2.78, 15.207], [5.325, 0.162, 11.971], [7.216, 9.938, 9.914], [1.796, 0.036, 7.478], [5.55, 1.588, 6.057], [4.544, 6.226, 7.932], [0.737, 8.508, 10.77], [3.195, 3.532, 8.024], [8.199, 1.239, 11.501], [8.733, 2.781, 11.084], [9.728, 3.367, 12.224], [9.061, 6.672, 9.422], [1.057, 1.199, 8.372], [6.973, 10.341, 8.383], [4.412, 6.795, 5.048], [4.245, 4.676, 7.55], [9.366, 8.758, 5.196], [4.045, 2.17, 8.133], [4.136, 2.76, 11.15], [7.913, 9.271, 5.776], [8.308, 4.665, 5.952], [7.144, 5.593, 5.149], [2.264, 9.379, 8.523], [7.109, 2.252, 13.988], [2.872, 6.86, 5.768], [5.365, 10.351, 8.025], [5.098, 6.315, 9.491], [7.734, 9.245, 7.425], [3.106, 9.686, 11.057], [6.051, 6.814, 5.562], [9.653, 2.638, 9.728], [7.751, 3.126, 5.926], [8.528, 10.261, 10.81], [6.626, 7.738, 15.475], [2.166, 7.103, 14.955], [4.98, 7.915, 11.564], [1.903, 3.441, 7.012], [9.75, 6.391, 11.819], [0.908, 4.65, 6.489], [3.88, 5.413, 11.604], [4.378, 9.397, 12.139], [0.64, 10.018, 6.507], [0.274, 8.526, 6.015], [4.538, 0.976, 7.175], [0.19, 1.363, 9.713], [1.712, 7.989, 5.378], [7.427, 3.707, 10.949], [1.069, 1.464, 11.068], [2.202, 5.876, 21.131], [10.429, 2.36, 18.854], [10.175, 2.38, 20.925], [9.412, 3.729, 17.684], [2.203, 9.376, 21.134], [7.013, 7.573, 17.545], [7.457, 0.368, 17.485], [8.325, 10.489, 15.692], [10.374, 5.833, 18.699], [0.288, 8.083, 13.416], [3.668, 9.375, 22.532], [6.333, 0.632, 21.43], [7.448, 2.383, 21.132], [4.92, 5.881, 20.947], [6.333, 7.63, 21.43], [0.336, 5.412, 14.378], [4.963, 0.629, 22.904], [1.812, 3.18, 14.708], [7.779, 4.132, 22.948], [10.216, 9.502, 18.758], [9.062, 0.88, 18.61], [7.762, 4.418, 15.431], [7.445, 9.381, 21.135], [3.393, 1.266, 15.782], [3.668, 2.374, 22.532], [8.925, 2.38, 22.512], [10.218, 7.63, 22.879], [7.777, 0.633, 22.947], [10.174, 5.879, 20.924], [3.667, 5.875, 22.529], [4.92, 9.38, 20.948], [0.57, 7.685, 19.152], [2.395, 0.573, 17.387], [2.52, 7.624, 22.948], [8.422, 6.116, 18.199], [2.52, 4.125, 22.947], [4.964, 7.626, 22.905], [1.089, 0.625, 21.412], [4.308, 3.28, 14.051], [4.794, 9.634, 18.829], [1.088, 4.125, 21.41], [3.736, 0.896, 18.735], [2.52, 0.625, 22.952], [0.349, 3.858, 16.089], [8.925, 5.879, 22.512], [0.725, 2.068, 13.03], [6.392, 3.85, 19.239], [10.219, 4.127, 22.88], [0.566, 10.014, 16.881], [10.216, 0.63, 22.88], [4.964, 4.129, 22.906], [6.135, 5.748, 16.963], [4.921, 2.382, 20.949], [6.276, 0.532, 19.208], [2.659, 1.397, 13.196], [7.36, 4.347, 17.698], [5.949, 7.848, 19.177], [2.203, 2.374, 21.134], [6.47, 5.932, 14.778], [1.088, 7.626, 21.41], [8.924, 9.379, 22.512], [9.982, 9.712, 15.214], [7.447, 5.88, 21.133], [0.811, 4.15, 19.374], [7.315, 5.876, 12.993], [7.778, 7.63, 22.946], [6.333, 4.131, 21.43], [10.174, 9.38, 20.925], [8.464, 8.973, 17.988], [1.04, 0.579, 19.234], [5.942, 9.484, 17.136], [9.998, 7.717, 15.696], [3.309, 9.209, 17.376], [2.836, 5.154, 13.894], [0.077, 0.412, 13.75], [9.572, 2.689, 14.996], [1.167, 2.36, 17.217], [7.664, 6.004, 10.902], [4.159, 8.234, 15.474], [9.164, 5.118, 13.368], [3.037, 1.132, 11.345], [1.881, 4.028, 12.061], [4.564, 6.202, 14.513], [5.081, 2.277, 19.158], [0.304, 4.84, 11.357], [5.888, 2.185, 12.306], [0.842, 5.518, 17.017]]}, "structure_after_r2SCAN": {"cell_angstrom": [10.5, 10.5, 28.0], "elements": "O Si Si Si O O O Si O O O O O O O Si O O Si Si O O Si O O Si O O Si O Si O Si O Si O O O Si O O O O O Si Si O O O Si O O O O Si O O Si O O O O O Si O Si O Si Si Si O O O O Hf O O O Hf Hf O Hf O Hf Hf O O Hf O O O O Hf O O O O Hf Hf O O O Hf O O Hf O O O O Hf O Hf Hf O O Hf Hf Hf O O O O O O O O O Hf O O Hf Hf Hf Hf O O O O Hf O O O O O O Dy O O O Dy Dy Li Li O O Li Li Dy O", "tags": "0001010110010101001110110111000101111000000100001001010101111010110001011212121111122222121211121222222211212221121212112122121111212212112221111111111111111111", "positions_angstrom": [[7.743, 0.365, 5.381], [9.655, 6.299, 8.0], [7.18, 1.645, 6.256], [10.203, 8.06, 11.91], [1.966, 5.513, 5.583], [2.66, 4.106, 9.466], [10.245, 7.582, 7.215], [2.188, 8.848, 10.083], [9.746, 0.092, 9.773], [6.762, 8.245, 5.187], [7.498, 1.3, 7.834], [7.634, 2.51, 16.602], [8.402, 5.485, 7.35], [4.02, 9.218, 13.599], [0.429, 5.288, 7.922], [3.35, 2.289, 14.388], [3.124, 0.401, 6.608], [3.268, 7.054, 7.346], [0.718, 7.113, 14.711], [3.175, 4.034, 11.009], [8.897, 9.088, 11.775], [9.973, 4.476, 5.63], [4.209, 6.854, 10.744], [2.82, 7.348, 10.126], [5.882, 6.712, 7.174], [8.218, 2.964, 15.1], [5.394, 0.259, 11.946], [7.23, 9.962, 9.913], [1.796, 0.036, 7.478], [5.55, 1.588, 6.057], [4.544, 6.226, 7.932], [0.76, 8.61, 10.792], [3.195, 3.532, 8.024], [8.213, 1.332, 11.455], [8.755, 2.87, 11.029], [9.762, 3.483, 12.14], [9.098, 6.683, 9.422], [1.057, 1.199, 8.372], [6.973, 10.341, 8.383], [4.412, 6.795, 5.048], [4.245, 4.676, 7.55], [9.366, 8.758, 5.196], [4.045, 2.17, 8.133], [4.196, 2.84, 11.092], [7.913, 9.271, 5.776], [8.308, 4.665, 5.952], [7.144, 5.593, 5.149], [2.264, 9.379, 8.523], [7.343, 2.479, 13.892], [2.872, 6.86, 5.768], [5.365, 10.351, 8.025], [5.091, 6.35, 9.476], [7.734, 9.245, 7.425], [3.161, 9.764, 11.031], [6.051, 6.814, 5.562], [9.64, 2.685, 9.657], [7.751, 3.126, 5.926], [8.537, 10.341, 10.806], [6.745, 7.882, 15.397], [2.323, 7.254, 14.833], [5.033, 8.002, 11.505], [1.903, 3.441, 7.012], [9.759, 6.512, 11.834], [0.908, 4.65, 6.489], [3.929, 5.487, 11.594], [4.451, 9.492, 12.103], [0.64, 10.018, 6.507], [0.274, 8.526, 6.015], [4.538, 0.976, 7.175], [0.187, 1.419, 9.703], [1.712, 7.989, 5.378], [7.447, 3.799, 10.9], [1.069, 1.572, 11.041], [2.552, 6.081, 21.058], [10.784, 2.543, 18.8], [10.525, 2.586, 20.851], [9.734, 3.874, 17.623], [2.553, 9.582, 21.061], [7.324, 7.773, 17.466], [7.787, 0.564, 17.447], [8.59, 10.627, 15.634], [10.717, 6.042, 18.63], [0.336, 8.203, 13.42], [4.019, 9.58, 22.458], [6.683, 0.837, 21.356], [7.798, 2.588, 21.059], [5.271, 6.086, 20.874], [6.683, 7.835, 21.357], [0.503, 5.533, 14.312], [5.314, 0.834, 22.831], [2.042, 3.342, 14.666], [8.129, 4.337, 22.875], [10.54, 9.689, 18.693], [9.409, 1.067, 18.544], [8.107, 4.61, 15.326], [7.796, 9.587, 21.062], [3.618, 1.353, 15.648], [4.019, 2.58, 22.458], [9.276, 2.586, 22.439], [10.568, 7.836, 22.806], [8.127, 0.838, 22.874], [10.524, 6.085, 20.851], [4.018, 6.08, 22.456], [5.27, 9.586, 20.875], [0.918, 7.883, 19.066], [2.696, 0.731, 17.321], [2.871, 7.83, 22.875], [8.763, 6.297, 18.127], [2.871, 4.331, 22.874], [5.314, 7.832, 22.832], [1.439, 0.831, 21.339], [4.488, 3.319, 13.889], [5.127, 9.835, 18.76], [1.439, 4.33, 21.336], [4.086, 1.102, 18.603], [2.87, 0.83, 22.879], [0.604, 4.017, 16.047], [9.276, 6.084, 22.439], [0.758, 2.211, 13.03], [6.763, 4.029, 19.17], [10.569, 4.332, 22.807], [0.863, 10.168, 16.788], [10.566, 0.835, 22.807], [5.314, 4.334, 22.833], [6.467, 5.901, 16.93], [5.272, 2.587, 20.876], [6.605, 0.741, 19.142], [2.694, 1.505, 13.141], [7.714, 4.526, 17.642], [6.284, 8.034, 19.093], [2.553, 2.579, 21.061], [6.622, 6.045, 14.798], [1.438, 7.832, 21.337], [9.274, 9.585, 22.439], [10.22, 9.818, 15.164], [7.798, 6.086, 21.06], [1.144, 4.353, 19.289], [7.374, 5.965, 12.975], [8.129, 7.835, 22.873], [6.683, 4.336, 21.357], [10.524, 9.585, 20.851], [8.781, 9.156, 17.945], [1.391, 0.761, 19.15], [6.282, 9.677, 17.092], [10.186, 7.82, 15.724], [3.61, 9.364, 17.346], [2.967, 5.278, 13.839], [0.178, 0.5, 13.642], [9.854, 2.833, 14.852], [1.487, 2.537, 17.144], [7.681, 6.053, 10.905], [4.327, 8.32, 15.445], [9.222, 5.229, 13.409], [3.041, 1.221, 11.31], [1.933, 4.122, 12.04], [4.698, 6.219, 14.62], [5.414, 2.479, 19.084], [0.343, 4.973, 11.397], [5.946, 2.299, 12.317], [1.142, 5.686, 16.91]]}, "notes_on_the_results": {"known_limit": "Where our DFT code holds a lanthanide's 4f shell in the core, it uses pslibrary's PAW files with an added f projector. That projector was set by agreement with VASP, so a repeat in VASP isn't wholly independent. "}, "run_times": ["melt and quench of 2 cells with the learned potential PET-MAD, 64 runs (160 atoms): 2,082 to 7,195 s each on 4 vCPUs (AMD EPYC, Intel Xeon).", "r²SCAN relaxation in our DFT code, 128 runs (160 atoms): 103 to 866 s each on 16 vCPUs (AMD EPYC, Intel Xeon).", "HSE06 single point in our DFT code, 4 runs (160 atoms): 633 to 886 s each on 16 vCPUs (AMD EPYC, Intel Xeon)."]}